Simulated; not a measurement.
{"film": "NbSi2", "face": "NbSi₂(10-12)", "precursor": "NbI5", "co_reactants": ["Si2H6"], "about": "A calculated cycle of thermal atomic layer deposition (ALD), in growth on one face of the film itself, so it says nothing of nucleation on another material. Its values are calculated, and use a measurement only where they say so. The precursor and the process may never have been tried, and volatility wasn't calculated. * marks an adsorbed species, (g) a gas and (s) a solid. Formulas show which atoms are joined, and no multiple bonds.", "caveat": "In rev-vdW-DF2's tests of this slab with Cl, CO and an adatom, a finer k-mesh than the energies' moved an energy of adsorption by up to 0.006 eV (0.5%), a wider cell (where the site was the same) by 0.01 eV (1.0%), and more held layers by 0.03 eV (2.5%), where the percentages are of those energies' mean size.", "series": ["Thermal ALD on NbSi₂(10-12) with Si2H6, in which the metal's precursor changes", "Thermal ALD on NbSi₂(10-12) from NbI5, in which the co-reactant changes", "Thermal ALD from NbI5 and Si2H6, in which the film or its face changes"], "conditions": "NbI5 at 10 Pa for 2 s, then Si2H6 at 100 Pa for 10 s, each followed by 5 s in vacuum.", "method": {"slab": "The slab was cut from the crystal at rev-vdW-DF2's lattice (a = 4.810, c = 6.607 Å), and is 7.6 Å thick, with its lowest 52% of atoms held and Si outermost. In rev-vdW-DF2 it had the lowest surface energy, by only 1 to 3%, of 24 endings of 6 low-index faces that aren't polar, each in its smallest cell, at chemical potentials midway between those of the film's equilibria with its two neighbouring solids.", "dft": "Plane-wave PAW DFT in our DFT code. Each adsorbed fragment and each step was calculated alone on a slab about 11 to 14 Å wide. Learned potentials proposed poses and paths, and rev-vdW-DF2 gave the structures and the adsorbates' harmonic vibrations. r²SCAN+rVV10, optB88-vdW and RPBE are single points on those. optB88-vdW is close kin to rev-vdW-DF2, so their agreement shows little. RPBE has no dispersion, and can leave a molecule unbound on those structures, which acts as a false barrier to its landing, so its kinetics means little for bulky precursors.", "network": "The steps were listed by rule: the loss of each ligand, the scissions of small fragments, chosen transfers of H and of ligands, and the ways to volatile products. A step outside that list may be faster. A metal complex or silane that any of our cycles doses is taken only in the pose in which it lands, even where a step makes it on the face. Some have a form that is lower by 0.2 to about 2 eV, so such a step can be far too slow.", "rates": "Harmonic transition-state theory, on the adsorbates' own modes less a saddle's lowest, with those under 50 cm⁻¹ raised to that, and ideal gases with their full entropy. There's no tunnelling, and equivalent paths count once. Diffusion and a molecule's landing in its adsorbed state are assumed to have no barrier. An atom joins or leaves a solid, with no barrier, as a bare adatom. On a flat face a lone one usually lies well above the solid, so the last ligand may leave more easily at a real step or island. A metal atom can also do so with one of the face's O, as at a kink, and in a further run with one halogen. Either can give etching, which may or may not be real. Where DFT's layers of a compound film's own elements, or of Al or Zn, gather into islands, atoms also pass straight between those and the solids, which can speed etching as well as growth, though a step's values are a lone adatom's. Other atoms first have to leave theirs.", "simulation": "Our own mean-field rate equations, with 15 sites a nm² and nothing fitted to measurements, ran from the clean face for up to 100 cycles. Residues can go on building up for thousands, so even a growth that isn't marked as still changing may later fall, or stop. By-products never return, one with a metal, Si or B but no C or H leaves no faster than its vapour pressure in that functional allows (where it isn't also a reactant, and the calculated solids and 100 Pa of O2 can make it up; RPBE's is often many powers of ten above the others', and can give false etching), and the face keeps its structure. In a cycle, residues stay on top and block the face, and a solid that their chemical potentials favour is only noted. The precursor was also run by itself, on the steps that all its cycles on this face share, and once more with its metal's carbides, nitrides, oxides and phosphides free to grow and one atomic layer of the film within reach. Any carbon of its own can also become graphite, with no barrier, in a third such run, and in no other. In those three its own O, and its N except on a nitride, are crowded as its other fragments are. No other solid has a surface of its own, so the model can miss the growth of an oxide that ends a real window. The cycles ended sooner only where they repeated exactly, or were very slow to integrate. Any others are marked as still changing if their deposit varied by over 5% plus 0.005 atoms a nm² in the last 30, unless they swing. A swing's mean can depend on the time steps. The metal and each calculated compound of the film's two elements can grow, with no barrier to nucleation or to mixing, though a bare metal atom reaches a compound only through its pure solid, and one atomic layer of the earlier film can react in each cycle, or in the whole of a reactant's run by itself. Many windows rest on that depth. Si or B that nothing takes up stays adsorbed, so its dose limits itself by assumption. Bare foreign adatoms that are under 1e-20 a site name no solid, unless the face also holds islands of them, or bare carbon chains.", "crowding": "A fragment's binding weakens as in DFT's layers of it, or of one with the same two or more atoms other than H, and steeply beyond the densest, which a small cell can make too sharp for a large ligand. Any other, and NH3, is raised by the layer's spreading pressure times its van der Waals footprint, and if it's volatile by at most its binding. Any attraction in DFT's layers is left out, unless single atoms gather into islands. A gas with a calculated vapour pressure counts as volatile above 1e-4 Pa, a sharp switch that can itself start or stop the growth. Only this cycle's own layers lend their curves, so another cycle on this face may crowd the same fragment differently. A molecule that may lie on top of the layer takes almost no room, so one that evaporates slowly can pile up past a layer. A metal complex's saddle is raised as its reactants are, and any other by the mean of its two sides. There are no hydrogen bonds between unlike species, so NH3 and H2O are hindered too much. In 5678 of our rev-vdW-DF2 calculations of a fragment or a saddle in a layer of another, made after this rule was chosen, the mean rise was 0.52 eV, and 0.80 eV by this rule, whose mean error was 0.50 eV (77% of the rises' mean size). 40% of those layers were of O, CO, Cl or F, and 75% on pure metals. A full layer can jam, since a step's products need their whole size in it, which can give a false lack of growth. Growth can be very sensitive to those sizes: making one residue 7% smaller cut one cycle's a hundredfold, and giving fragments that differ only in H their own sizes, in place of one, moved some onsets by over 200 K, in several functionals alike. The model also assumes that H crowds only H, that bare metal atoms crowd only each other, that a co-reactant's own O, N, halogen, Si, B, Al or Zn species crowd only each other (but for O beside a halide or oxide precursor), and that all the rest crowd each other. In DFT's layers those groups do crowd each other. The assumption stands in for a real layer's defects and for reactions on top of it, so the groups' amounts can add up to more than a real face holds. One further run has a single group."}, "checks_against_measurements": ["This model missed our pass mark against published processes (70% of each outcome right, and temperatures within 50 K, better than guessing their median and 75% in order). So did an earlier version, whose cases guided its changes. It ran at its own doses, on flat faces, and is fitted to no case, but wasn't built blind to any. Growth counted, self-limited or not, at any temperature that the paper tried, unless one foreign solid stayed favoured. The figures are rev-vdW-DF2's. Its new cases are too few for a pass. Of 6 processes that grew the metal, it grew it in 3, but all of those are just old cases with one more dose. In 6 that grew an oxide or a nitride, it grew no metal, but nothing else either. For 7 precursors, its temperatures of decomposition were a mean 219 K from the published ones (42% of the absolute temperature; +162 K with its sign), or 120 K (23%; +40 K) if their carbon can become graphite, against 85 K for guessing their median. Many of the published ones are only upper bounds, and one is disputed. On the old cases, which are no test of the changes, it grew the metal in 19 of the 24 that did (RPBE in 4, and rev-vdW-DF2 in 2 if every adsorbate crowds every other), and wrongly in 3 of the 11 that didn't. It was off by 78 K (16%; +58 K) in 18 lowest reported temperatures of growth, against 47 K for guessing, and by 267 K (50%; +255 K) in 8 of decomposition, or 126 K (24%; +37 K) with graphite, against 86 K. Temperatures outside 50 to 650 °C count as those ends, and without graphite 9 of the 15 precursors didn't decompose below 650 °C. Most of the processes that grew the metal burn the ligands of Ru, Rh or Ir, and none confirms the model's growth from a chloride, or of a silicide or an aluminide.", "Against the tabulated enthalpies of 26 whole reactions of 12 precursors (halides, carbonyls and RuO₄), for each molecule of precursor, the mean absolute error was 1.57 eV (47% of the mean size) in rev-vdW-DF2, 1.59 (47%) in r²SCAN+rVV10, 1.94 (57%) in optB88-vdW and 1.76 (52%) in RPBE. Every one was too far uphill in every method, so the methods' spread doesn't show this error. VASP repeated three of them in all but RPBE, and was a further 0.05 to 0.36 eV uphill (2% to 13% of the error). In rev-vdW-DF2, 93 differences between them of over 0.3 eV (5.1 on average) were 15% off, and 95% had the right sign. So rev-vdW-DF2 missed our pass mark (0.5 eV and 15%). For 3 that burn two precursors' ligands, the mean absolute error was 5.53 eV (8.9% of the mean size) in rev-vdW-DF2, 4.46 (7.1%) in r²SCAN+rVV10, 5.67 (9.1%) in optB88-vdW and 4.88 (7.8%) in RPBE. So rev-vdW-DF2 missed our pass mark (the same).", "Against 15 barriers of small molecules on Ru, Rh, Ir and NiAl, derived from measurements (three are those of functionals that match molecular beams, one of them RPBE), the mean absolute error was 0.41 eV (46% of the mean size) in rev-vdW-DF2, 0.50 (55%) in r²SCAN+rVV10, 0.35 (39%) in optB88-vdW and 0.16 (18%) in RPBE. On average rev-vdW-DF2 put the 7 from the gas 0.56 eV (77%) too low, the 5 splittings on the surface 0.29 eV (31%) too low and the 3 recombinations 0.28 eV (22%) too high. In rev-vdW-DF2, 29 differences between them of over 0.2 eV (0.87 on average) were 58% off, and 86% had the right sign. So rev-vdW-DF2 missed our pass mark (0.2 eV and 25%, with differences under 50% off and 85% right in sign). RPBE met it. Trends between faces are barely tested. No measured case had a halogen, a precursor or a large ligand, or was on Mo or a silicide.", "Against 9 binding energies of H, O and small molecules on Ru, Rh and Ir, derived from measurements, the mean absolute error was 0.33 eV (29% of the mean size) in rev-vdW-DF2, 0.49 (43%) in r²SCAN+rVV10, 0.33 (29%) in optB88-vdW and 0.29 (25%) in RPBE. In rev-vdW-DF2, all of them were too strong. RPBE's error is mostly that of NH₃ and two alkanes, which it binds too weakly or not at all. In rev-vdW-DF2, 7 differences between them of over 0.2 eV (0.61 on average) were 25% off, and 100% had the right sign. So rev-vdW-DF2 missed our pass mark (0.2 eV and 25%, with differences under 50% off and 85% right in sign). Trends between faces are barely tested. No measured case had a halogen, a precursor or a large ligand, or was on Mo or a compound."], "this_network": {"fragments": 28, "steps": {"with a saddle": 32, "with no saddle on their lowest proposed path": 2, "with an estimated top": 4}, "layers": 6}, "how_steps_are_given": "Each functional's list is the reaction energy and the barrier (electronic, in eV), and log10 of the rate constant per second at 200, 300 and 400 °C. All are for the bare face, and count from reactants that lie apart, so crowding changes them. A rate is the constant times each reactant's coverage, and a landing's is for one site at its dose's pressure. The bonds and the prefactor are rev-vdW-DF2's, and the prefactor goes with the electronic barrier at 300 °C. The lists of fastest steps rank only scissions, chosen transfers and desorption, and not additions or most other reverse steps, which may be faster.", "cycle": {"simulation": "rev-vdW-DF2's at 125 °C", "outcome": "self-limited growth", "its mean cycle's balance for each Nb atom, to two figures, without traces but with side reactions, which an endless supply of gas can make huge": "9.8 NbI5(g) + 11 Si2H6(g) → NbSi2(s) + 8.8 NbI4(g) + 2.6 SiI4(g) + SiH2I2(g) + 0.65 SiI2(g) + 0.41 H2(g) + 16 SiH4(g)", "doubt": "For its gases to leave at 125 °C, the model's crowding has to weaken their binding: NbI4's by at least 2.5 eV. On a real face they may stay, or react in another way.", "route": "One closed route along that cycle's net flows, for one unit of NbSi2. Others run beside it, so its net reaction needn't be the balance.", "net": {"reaction": "NbI5(g) + 13/2 Si2H6(g) → NbSi2(s) + 5/4 SiI4(g) + 39/4 SiH4(g)", "electronic energy, and free energy at 200, 300 and 400 °C with each gas at 1 bar, in eV": {"rev-vdW-DF2": [-2.79, -4.35, -4.64, -4.9], "r²SCAN+rVV10": [-2.77, -4.33, -4.61, -4.88], "optB88-vdW": [-2.27, -3.83, -4.12, -4.38], "RPBE": [-2.21, -3.77, -4.06, -4.32]}, "agreement": "The functionals agree on the sign at 300 °C, where they differ by up to 0.58 eV, or 13% of its mean size.", "by_other_methods": {"about": "Enthalpy at 298 K, partly from measurement. The gases and the solid's free atoms are in each method, in Gaussians, with rev-vdW-DF2's vibrations. The atoms condense by their elements' measured enthalpies of sublimation (CRC Handbook, 2000), and a compound forms from its elements in rev-vdW-DF2. It has no spin–orbit coupling, whose lowering of a heavy atom would put deposition further downhill. No rate or simulation uses it. Against the tabulated enthalpies of 12 reductions of gaseous halides and oxides by H₂, the mean absolute error was 0.46 eV (20% of the mean size) in ωB97M-V, 0.55 (23%) in ωB97M(2) and 0.35 (15%) in CCSD(T). So ωB97M-V missed our pass mark (0.5 eV and 15%). On the 26 reactions by which the slabs' methods were checked, the mean absolute error was 0.72 eV (21% of the mean size) in ωB97M-V, 0.85 (25%) in ωB97M(2) and 0.32 (9.4%) in CCSD(T). On the 3 that burn ligands, the mean absolute error was 1.68 eV (2.7% of the mean size) in ωB97M-V, 1.68 (2.7%) in ωB97M(2) and 0.32 (2.1%) in CCSD(T) (on the 1 that gave a value). No scored case had Rh or Ir.", "enthalpy_at_25_°C_eV": {"CCSD(T)": -3.95, "ωB97M-V": -4.7, "ωB97M(2)": -3.95}}}, "doses": [{"dose": "NbI5", "sum": "NbI5(g) + 5/4 SiI* + 7/4 I* → NbI3* + 5/4 SiI4(g)", "steps": [{"step": "NbI5(g) → NbI5*", "rev-vdW-DF2": [-3.54, 0.0, 3.5, 3.4, 3.4], "r²SCAN+rVV10": [-3.62, 0.0, 3.5, 3.4, 3.4], "optB88-vdW": [-3.32, 0.0, 3.5, 3.4, 3.4], "RPBE": [-1.53, 0.0, 3.5, 3.4, 3.4]}, {"step": "NbI5* → NbI4* + I*, with no saddle by assumption", "note": "Many starts of NbI5* fell apart as they relaxed on the learned potential PET-MAD, so the simulation lets it split and rejoin with no saddle, beside any path that has one. DFT didn't test that.", "reaction_energy_eV": {"rev-vdW-DF2": -1.44, "r²SCAN+rVV10": -1.86, "optB88-vdW": -1.37, "RPBE": -1.25}}, {"step": "NbI4* → NbI3* + I*", "rev-vdW-DF2": [-0.39, 0.19, 10.5, 10.8, 11.1], "r²SCAN+rVV10": [-0.34, 0.26, 9.7, 10.2, 10.6], "optB88-vdW": [-0.45, 0.19, 10.5, 10.9, 11.1], "RPBE": [-0.63, 0.19, 10.4, 10.8, 11.1], "bonds_at_the_saddle": "Nb–I 3.90 Å", "log10_prefactor": 12.5}, {"step": "SiI* + I* → SiI2*", "times": "5/4", "rev-vdW-DF2": [0.95, 1.02, 2.0, 3.9, 5.3], "r²SCAN+rVV10": [0.89, 1.15, 0.7, 2.8, 4.3], "optB88-vdW": [0.92, 0.96, 2.7, 4.5, 5.8], "RPBE": [0.94, 0.99, 2.4, 4.2, 5.5], "bonds_at_the_saddle": "I–Si 2.88 Å", "log10_prefactor": 12.9}, {"step": "SiI2* + I* → SiI3*", "times": "5/4", "rev-vdW-DF2": [0.62, 0.68, 5.3, 6.6, 7.5], "r²SCAN+rVV10": [0.92, 0.98, 2.1, 4.0, 5.3], "optB88-vdW": [0.49, 0.56, 6.6, 7.7, 8.4], "RPBE": [0.54, 0.63, 5.9, 7.1, 7.9], "bonds_at_the_saddle": "I–Si 3.25 Å", "log10_prefactor": 12.6}, {"step": "SiI3* + I* → SiI4*, with no saddle by assumption", "times": "5/4", "note": "Many starts of SiI4* fell apart as they relaxed on the learned potential PET-MAD, so the simulation lets it split and rejoin with no saddle, beside any path that has one. DFT didn't test that.", "reaction_energy_eV": {"rev-vdW-DF2": 1.67, "r²SCAN+rVV10": 1.73, "optB88-vdW": 1.58, "RPBE": 1.37}}, {"step": "SiI4* → SiI4(g)", "times": "5/4", "rev-vdW-DF2": [0.94, 0.94, 7.5, 9.0, 10.1], "r²SCAN+rVV10": [0.85, 0.85, 8.4, 9.8, 10.7], "optB88-vdW": [0.99, 0.99, 7.0, 8.6, 9.7], "RPBE": [-0.3, 0.0, 13.0, 13.1, 13.1], "log10_prefactor": 17.3}]}, {"dose": "Si2H6", "sum": "NbI3* + 13/2 Si2H6(g) → NbSi2(s) + 39/4 SiH4(g) + 5/4 SiI* + 7/4 I*", "steps": [{"step": "Si2H6(g) → Si2H6*", "times": "13/2", "rev-vdW-DF2": [-0.98, 0.0, 5.0, 5.0, 4.9], "r²SCAN+rVV10": [-1.0, 0.0, 5.0, 5.0, 4.9], "optB88-vdW": [-0.82, 0.0, 5.0, 5.0, 4.9], "RPBE": [-0.14, 0.0, 2.7, 2.5, 2.5]}, {"step": "NbI3* → NbI2* + I*", "rev-vdW-DF2": [-0.28, 0.22, 10.3, 10.7, 11.0], "r²SCAN+rVV10": [-0.14, 0.41, 8.3, 9.1, 9.6], "optB88-vdW": [-0.19, 0.25, 10.0, 10.5, 10.8], "RPBE": [0.03, 0.17, 10.8, 11.1, 11.3], "bonds_at_the_saddle": "Nb–I 3.44 Å", "log10_prefactor": 12.6}, {"step": "Si2H6* → SiH3SiH2* + H*, with no saddle by assumption", "times": "13/2", "note": "Many starts of Si2H6* fell apart as they relaxed on the learned potential PET-MAD, so the simulation lets it split and rejoin with no saddle, beside any path that has one. DFT didn't test that.", "reaction_energy_eV": {"rev-vdW-DF2": -1.02, "r²SCAN+rVV10": -1.2, "optB88-vdW": -0.77, "RPBE": -0.79}}, {"step": "SiH3SiH2* → SiH2* + SiH3*", "times": "13/2", "rev-vdW-DF2": [-0.34, 0.84, 4.1, 5.8, 6.9], "r²SCAN+rVV10": [-0.31, 0.93, 3.2, 5.0, 6.2], "optB88-vdW": [-0.48, 0.59, 6.8, 8.0, 8.8], "RPBE": [-0.38, 0.87, 3.8, 5.5, 6.6], "bonds_at_the_saddle": "Si–Si 3.87 Å", "log10_prefactor": 13.2}, {"step": "NbI2* → NbI* + I*", "rev-vdW-DF2": [0.16, 0.41, 8.4, 9.2, 9.7], "r²SCAN+rVV10": [0.03, 0.34, 9.2, 9.8, 10.2], "optB88-vdW": [0.14, 0.37, 8.8, 9.5, 10.0], "RPBE": [-0.37, 0.0, 13.0, 13.1, 13.1], "bonds_at_the_saddle": "Nb–I 3.42 Å", "log10_prefactor": 12.8}, {"step": "NbI* → Nb* + I*", "rev-vdW-DF2": [0.63, 0.78, 4.1, 5.5, 6.5], "r²SCAN+rVV10": [0.43, 0.81, 3.8, 5.3, 6.3], "optB88-vdW": [0.68, 0.83, 3.6, 5.1, 6.2], "RPBE": [0.87, 0.96, 2.1, 3.9, 5.2], "bonds_at_the_saddle": "Nb–I 3.80 Å", "log10_prefactor": 12.4}, {"step": "SiH2* → SiH* + H*", "times": "2", "rev-vdW-DF2": [-0.38, 0.03, 13.0, 13.1, 13.1], "r²SCAN+rVV10": [-0.47, 0.01, 13.0, 13.1, 13.1], "optB88-vdW": [-0.39, 0.04, 13.0, 13.1, 13.1], "RPBE": [-0.31, 0.08, 12.7, 12.8, 12.8], "bonds_at_the_saddle": "Si–H 1.97 Å", "log10_prefactor": 13.3}, {"step": "SiH2* + I* → SiH2I*", "times": "5/4", "rev-vdW-DF2": [0.51, 0.51, 6.9, 7.8, 8.5], "r²SCAN+rVV10": [0.59, 0.59, 6.1, 7.2, 7.9], "optB88-vdW": [0.49, 0.49, 7.1, 8.0, 8.6], "RPBE": [0.51, 0.51, 6.8, 7.8, 8.4], "bonds_at_the_saddle": "Si–I 3.24 Å", "log10_prefactor": 12.3}, {"step": "SiH2I* → SiHI* + H*", "times": "5/4", "note": "In DFT further bonds parted beyond its top.", "rev-vdW-DF2": [-0.18, 0.2, 11.2, 11.5, 11.7], "r²SCAN+rVV10": [-0.26, 0.17, 11.5, 11.7, 11.9], "optB88-vdW": [-0.18, 0.24, 10.8, 11.1, 11.4], "RPBE": [-0.22, 0.15, 11.7, 11.9, 12.1], "bonds_at_the_saddle": "Si–H 1.96 Å", "log10_prefactor": 13.3}, {"step": "SiHI* → SiI* + H*", "times": "5/4", "rev-vdW-DF2": [-0.45, 0.02, 13.0, 13.1, 13.1], "r²SCAN+rVV10": [-0.53, 0.03, 13.0, 13.1, 13.1], "optB88-vdW": [-0.45, 0.04, 13.0, 13.0, 13.1], "RPBE": [-0.45, 0.02, 13.0, 13.1, 13.1], "bonds_at_the_saddle": "Si–H 1.94 Å", "log10_prefactor": 13.3}, {"step": "SiH* → Si* + H*", "times": "2", "rev-vdW-DF2": [0.01, 0.75, 6.1, 7.4, 8.3], "r²SCAN+rVV10": [0.0, 0.91, 4.4, 6.0, 7.1], "optB88-vdW": [-0.05, 0.79, 5.7, 7.1, 8.1], "RPBE": [0.01, 0.77, 5.9, 7.2, 8.2], "bonds_at_the_saddle": "Si–H 1.95 Å", "log10_prefactor": 14.0}, {"step": "SiH2* + H* → SiH3*", "times": "13/4", "rev-vdW-DF2": [0.4, 0.55, 7.9, 8.8, 9.5], "r²SCAN+rVV10": [0.42, 0.62, 7.1, 8.2, 9.0], "optB88-vdW": [0.23, 0.57, 7.6, 8.7, 9.4], "RPBE": [0.38, 0.55, 7.9, 8.8, 9.5], "bonds_at_the_saddle": "Si–H 2.27 Å", "log10_prefactor": 13.7}, {"step": "SiH3* + H* → SiH4*", "times": "39/4", "rev-vdW-DF2": [0.51, 0.54, 7.5, 8.5, 9.2], "r²SCAN+rVV10": [0.61, 0.65, 6.4, 7.6, 8.5], "optB88-vdW": [0.59, 0.64, 6.6, 7.8, 8.5], "RPBE": [0.5, 0.54, 7.5, 8.6, 9.3], "bonds_at_the_saddle": "Si–H 1.98 Å", "log10_prefactor": 13.2}, {"step": "SiH4* → SiH4(g)", "times": "39/4", "rev-vdW-DF2": [0.85, 0.85, 7.3, 8.8, 9.9], "r²SCAN+rVV10": [0.91, 0.91, 6.7, 8.3, 9.4], "optB88-vdW": [0.69, 0.69, 9.1, 10.3, 11.1], "RPBE": [0.22, 0.22, 13.0, 13.1, 13.1], "log10_prefactor": 16.3}, {"step": "Nb* → Nb(s)", "reaction_energy_eV": {"rev-vdW-DF2": -0.3, "r²SCAN+rVV10": 0.05, "optB88-vdW": -0.34, "RPBE": -0.16}}, {"step": "1/2 Nb(s) + Si* → 1/2 NbSi2(s)", "times": "2", "reaction_energy_eV": {"rev-vdW-DF2": -0.68, "r²SCAN+rVV10": -0.78, "optB88-vdW": -0.56, "RPBE": -0.66}}]}]}, "competing_reactions": {"fastest_steps_of_each_reactant_and_ligand": {"NbI5*": [{"step": "NbI5* → NbI4* + I*", "note": "In DFT further bonds parted beyond its top.", "rev-vdW-DF2": [-1.44, 0.07, 12.0, 12.1, 12.2], "r²SCAN+rVV10": [-1.86, 0.05, 12.1, 12.2, 12.3], "optB88-vdW": [-1.37, 0.08, 11.8, 12.0, 12.1], "RPBE": [-1.25, 0.29, 9.6, 10.2, 10.5], "bonds_at_the_saddle": "Nb–I 3.54 Å", "log10_prefactor": 12.7}, {"step": "NbI5* + Si* → NbI4* + SiI*", "note": "Its top isn't a converged saddle, but is held where a learned potential's was.", "rev-vdW-DF2": [-1.19, 0.6, 6.4, 7.5, 8.3], "r²SCAN+rVV10": [-1.6, 0.66, 5.7, 7.0, 7.8], "optB88-vdW": [-1.08, 0.6, 6.4, 7.5, 8.3], "RPBE": [-1.1, 0.83, 3.9, 5.5, 6.5], "log10_prefactor": 12.8}, {"step": "NbI5* + SiH3* → NbI4* + SiH3I*", "note": "Its top isn't a converged saddle, but is held where a learned potential's was.", "rev-vdW-DF2": [0.0, 0.83, 4.0, 5.5, 6.6], "r²SCAN+rVV10": [-0.31, 0.84, 3.9, 5.4, 6.5], "optB88-vdW": [-0.02, 0.94, 2.9, 4.6, 5.8], "RPBE": [-0.04, 1.16, 0.5, 2.6, 4.1], "log10_prefactor": 12.8}, {"step": "NbI5* → NbI5(g)", "rev-vdW-DF2": [3.54, 3.54, -18.7, -12.3, -7.9], "r²SCAN+rVV10": [3.62, 3.62, -19.5, -13.0, -8.4], "optB88-vdW": [3.32, 3.32, -16.3, -10.4, -6.2], "RPBE": [1.53, 1.53, 2.8, 5.4, 7.2], "log10_prefactor": 18.8}], "Si2H6*": [{"step": "Si2H6* → SiH3SiH2* + H*", "rev-vdW-DF2": [-1.02, 0.0, 13.0, 13.1, 13.1], "r²SCAN+rVV10": [-1.2, 0.0, 13.0, 13.1, 13.1], "optB88-vdW": [-0.77, 0.01, 13.0, 13.1, 13.1], "RPBE": [-0.79, 0.01, 13.0, 13.1, 13.1], "bonds_at_the_saddle": "Si–H 1.92 Å", "log10_prefactor": 13.1}, {"step": "Si2H6* → 2 SiH3*", "rev-vdW-DF2": [-0.96, 0.22, 10.1, 10.5, 10.8], "r²SCAN+rVV10": [-1.08, 0.22, 10.1, 10.5, 10.8], "optB88-vdW": [-1.01, 0.29, 9.4, 9.9, 10.3], "RPBE": [-0.79, 0.33, 9.0, 9.6, 10.0], "bonds_at_the_saddle": "Si–Si 2.45 Å", "log10_prefactor": 12.5}, {"step": "Si2H6* → Si2H6(g)", "rev-vdW-DF2": [0.98, 0.98, 6.3, 8.1, 9.3], "r²SCAN+rVV10": [1.0, 1.0, 6.1, 7.9, 9.2], "optB88-vdW": [0.82, 0.82, 8.0, 9.5, 10.5], "RPBE": [0.14, 0.14, 13.0, 13.1, 13.1], "log10_prefactor": 16.7}]}, "the_precursor_alone": {"about": "One dose and purge of the precursor on the clean face at 400 °C, in rev-vdW-DF2's simulation.", "gases_given_off_less_taken_up_per_nm2": {"NbI4(g)": 940, "NbI5(g)": -940, "I(g)": 870, "SiI4(g)": 10, "I2(g)": 0.17}, "left_on_each_nm2": {"I*": 5.4}, "doubt": "For its gases to leave at 400 °C, the model's crowding has to weaken their binding: NbI4's by at least 1.5 eV. On a real face they may stay, or react in another way.", "one_of_its_routes": "NbI5(g) → NbI4(g) + I(g)", "steps": [{"step": "NbI5(g) → NbI5*", "values": "as above"}, {"step": "NbI5* → NbI4* + I*, with no saddle by assumption", "values": "as above"}, {"step": "NbI4* → NbI4(g)", "rev-vdW-DF2": [4.17, 4.17, -25.0, -17.5, -12.2], "r²SCAN+rVV10": [4.41, 4.41, -27.6, -19.6, -14.0], "optB88-vdW": [3.91, 3.91, -22.3, -15.2, -10.3], "RPBE": [2.09, 2.09, -2.8, 0.8, 3.4], "log10_prefactor": 19.2}, {"step": "I* → I(g)", "rev-vdW-DF2": [2.82, 2.82, -15.5, -10.4, -6.7], "r²SCAN+rVV10": [2.89, 2.89, -16.3, -11.0, -7.3], "optB88-vdW": [2.77, 2.77, -15.0, -9.9, -6.4], "RPBE": [2.25, 2.25, -9.5, -5.4, -2.5], "log10_prefactor": 14.4}]}, "by_thermodynamics": {"about": "Each reactant's most favourable overall reaction by itself or with the film, whatever its rate, among the calculated solids and this network's gases, by rev-vdW-DF2's free energy at 300 °C.", "NbI5": {"reaction": "1.321 NbSi2(s) + NbI5(g) → 0.4643 Nb5Si3(s) + 5/4 SiI4(g)", "electronic energy, and free energy at 200, 300 and 400 °C with each gas at 1 bar, in eV": {"rev-vdW-DF2": [-0.12, -0.29, -0.32, -0.35], "r²SCAN+rVV10": [-0.27, -0.43, -0.46, -0.5], "optB88-vdW": [-0.13, -0.3, -0.33, -0.36], "RPBE": [-0.25, -0.42, -0.45, -0.48]}, "agreement": "The functionals agree on the sign at 300 °C, where they differ by up to 0.14 eV, or 36% of its mean size."}, "Si2H6": {"reaction": "Si2H6(g) → 2 Si(s) + 3 H2(g)", "electronic energy, and free energy at 200, 300 and 400 °C with each gas at 1 bar, in eV": {"rev-vdW-DF2": [-0.58, -1.56, -1.74, -1.92], "r²SCAN+rVV10": [-0.48, -1.46, -1.64, -1.82], "optB88-vdW": [-0.52, -1.49, -1.67, -1.86], "RPBE": [-0.12, -1.1, -1.28, -1.46]}, "agreement": "The functionals agree on the sign at 300 °C, where they differ by up to 0.46 eV, or 29% of its mean size."}}, "decomposition_in_the_gas": {"method": "Single points in Gaussian bases in our DFT code, on PBE0-D3(BJ) structures, for the single steps that a search with the learned potential OrbMol-v2 found likeliest. Saddles have transition-state theory's rates, and bonds that break without one a ceiling, from rejoining at every collision. The rates are for 10 Pa of the vapour in 100 Pa of N2, and are forward ones alone, so less is lost where the products rejoin. Surfaces, chains and routes of several steps aren't counted, and can be far faster. Against 5 measured rates of silanes' and aluminium alkyls' eliminations at high pressure, the rates were off by a mean factor of 18.1 in ωB97M-V, 19.8 in PBE0-D3(BJ) and 86.0 in r²SCAN-D4. As free-energy barriers, in ωB97M-V, 8 differences between them of over 0.2 eV (0.68 on average) were 29% off, and 100% had the right sign. So ωB97M-V missed our pass mark (tenfold, with differences under 50% off and 85% right in sign). No transition metal's rate was checked, nor the slowing at low pressure. These rates aren't in the simulation.", "NbI5": {"fastest_at_400_°C": "NbI5 → NbI4 + I", "doubts": ["Some of these results are doubtful; see the notes after them."], "log10 of a ceiling on the calculated channels' forward rate per second at 200, 300 and 400 °C": {"ωB97M-V": [3.8, 4.8, 5.5], "PBE0-D3(BJ)": [0.9, 2.7, 3.9], "r²SCAN-D4": [0.4, 2.3, 3.6], "ωB97M(2)": [0.5, 2.4, 3.6], "CCSD(T)": [1.1, 2.9, 4.0]}, "notes_on_the_results": {"doubts": ["ωB97M-V's energy of NbI5 → NbI4 + I is 37 kJ/mol below CCSD(T)'s 159 (both electronic), so the main value is unsure."]}}, "Si2H6": {"fastest_at_400_°C": "Si2H6 → SiH4 + SiH2", "doubts": ["Some of these results are doubtful; see the notes after them."], "log10 of the calculated channels' forward rate per second at 200, 300 and 400 °C": {"ωB97M-V": [-7.6, -3.8, -1.2], "PBE0-D3(BJ)": [-9.8, -5.4, -2.5], "r²SCAN-D4": [-9.9, -5.5, -2.6], "ωB97M(2)": [-8.0, -4.1, -1.5], "CCSD(T)": [-8.0, -4.1, -1.5]}, "notes_on_the_results": {"doubts": ["This molecule is one of the check's. At 327 °C and high pressure, ωB97M-V's rate for single molecules is 25 times too fast."]}}}}, "simulated_growth": {"about": "Simulated every 25 °C. Growth is the metal's atoms a nm² in the last cycle, and counts from 0.15. It's unlimited, as in chemical vapour deposition, if it's over 30 or if a dose of the precursor by itself still deposits over a quarter as much after 200 to 1,900 s of it, on the shared steps, which lack any traps or routes that this cycle's add. That deposit may then still be changing, by tenfold or more. What one reactant deposits otherwise is named at about that share, and etching is a net loss of the metal. Such rates assume an endless supply of gas. Self-limited growth needn't be saturated, since the cycle may clear the residues that stop a reactant by itself. A window is where growth is self-limited, the metal's share of the deposit is within 9 at.% of the film's, the precursor doesn't go on depositing with its residues, and no foreign solid is named. One is named only if it's favoured at the end of every dose (in unlimited growth, of the precursor's), among the elements and the incomplete set of compounds, nearly all binary, that were calculated. The face also has to hold over one atom a nm² of each of its foreign elements, even if only in whole ligands, so a solid may be favoured within a window too. Of several, the one that gains most for each of its atoms is named, though another may be more stable. Where the cycles swing, and no solid passes that test in all of them, one that passes it in over half of them is named. All four functionals put every checked deposition from a halide, a carbonyl or RuO4 too far uphill, by about half of its enthalpy's mean size, so a lack of growth, or etching, may be false even where they agree.", "doubt": "NbI4 leaves as fast as its vapour pressure in the model allows at 75 to 150 °C in rev-vdW-DF2; 75 to 125 °C in r²SCAN+rVV10; 125 to 200 °C in optB88-vdW. That rate is an upper bound, and the pressure can be several powers of ten off, so any etching, onset or end of growth there is unsure. In rev-vdW-DF2 NbI5's dose is over 10,000 times its vapour pressure at 50 to 75 °C, so it would probably just condense there. The model doesn't let it, so any growth there may be false. In rev-vdW-DF2 at 150 to 400 °C a dose converts or removes nearly all of the main solid in the one layer within reach, so with a deeper reach it might go on. Near or below the simulated amounts of H*, I* and Si*, DFT's layers rebuild the face or react, so their saturation is unsure, and a real face may go on reacting. Whether rev-vdW-DF2 has a window rests on which adsorbates are assumed to crowd each other.", "rev-vdW-DF2": {"outcomes": {"50 to 75 °C": "self-limited growth, off the film's composition", "100 to 125 °C": "self-limited growth", "150 to 650 °C": "etching; a dose converts or removes nearly all of the main solid within reach, so the amounts may depend on that assumed depth"}, "°C": [100, 150, 200, 250, 300, 350, 400], "Nb in a cycle": [1.9, -5.0, -5.0, -5.0, -5.0, -5.0, -5.0], "Si in a cycle": [3.9, -10, -10, -10, -10, -10, -10], "Nb from the precursor alone": ["etches all within reach", "etches all within reach", "etches all within reach", "etches all within reach", "etches all within reach", "etches all within reach", "etches all within reach"], "where_the_layer_swings_from_cycle_to_cycle_so_that_the_last_ones'_mean_is_given": "125 °C"}, "r²SCAN+rVV10": {"outcomes": {"50 °C": "no growth of NbSi2", "75 to 100 °C": "self-limited growth, off the film's composition", "125 to 650 °C": "etching; a dose converts or removes nearly all of the main solid within reach, so the amounts may depend on that assumed depth"}, "°C": [100, 150, 200, 250, 300, 350, 400], "Nb in a cycle": [0.55, -0.88, -5.0, -5.0, -5.0, -5.0, -5.0], "Si in a cycle": [0.35, -1.8, -10, -10, -10, -10, -10], "Nb from the precursor alone": [0, "etches all within reach", "etches all within reach", "etches all within reach", "etches all within reach", "etches all within reach", "etches all within reach"], "still_changing_in_the_last_cycle": "50 °C", "at_50_°C_where_the_cycles_give_no_growth": {"left_on_each_nm2": {"H*": 7.0, "SiH3SiH2*": 2.8, "NbI3*": 2.4, "SiI*": 1.0}, "most_limiting_step": "SiH3SiH2* → SiH2* + SiH3*, in the dose and purge of NbI5. Its barrier on the bare face is 0.93 eV. Made ten times faster both ways, it raises the growth a few cycles later from 0.0076 to 0.049, the most of 12 tried that pile up no residue. Over the last 20 of 200 more cycles the mean growth is 0.05 with that haste, and 0.0083 without."}}, "optB88-vdW": {"outcomes": {"50 to 75 °C": "no growth of NbSi2", "175 °C": "self-limited growth; a dose converts or removes nearly all of the main solid within reach, so the amounts may depend on that assumed depth", "200 to 650 °C": "etching; a dose converts or removes nearly all of the main solid within reach, so the amounts may depend on that assumed depth"}, "°C": [100, 150, 200, 250, 300, 350, 400], "Nb in a cycle": [0.29, 3.4, -5.0, -5.0, -5.0, -5.0, -5.0], "Si in a cycle": [0.57, 6.8, -10, -10, -10, -10, -10], "Nb from the precursor alone": [0, "etches all within reach", "etches all within reach", "etches all within reach", "etches all within reach", "etches all within reach", "etches all within reach"], "at_75_°C_where_the_cycles_give_no_growth": {"left_on_each_nm2": {"SiI*": 6.0, "H*": 3.0, "NbI3*": 2.3, "I*": 0.091}, "most_limiting_step": "NbI* → Nb* + I*, in the dose and purge of NbI5. Its barrier on the bare face is 0.83 eV. Made ten times faster both ways, it raises the growth a few cycles later from 0.059 to 0.19, the most of 14 tried that pile up no residue. Over the last 20 of 200 more cycles the mean growth is 0.19 with that haste, and 0.059 without. It makes a bare adatom, which real growth may not need."}}, "RPBE": {"outcomes": {"50 °C": "etching", "75 to 650 °C": "etching; a dose converts or removes nearly all of the main solid within reach, so the amounts may depend on that assumed depth"}, "°C": [100, 150, 200, 250, 300, 350, 400], "Nb in a cycle": [-2.4, -5.0, -5.0, -5.0, -5.0, -5.0, -5.0], "Si in a cycle": [-4.8, -10, -10, -10, -10, -10, -10], "Nb from the precursor alone": ["etches all within reach", "etches all within reach", "etches all within reach", "etches all within reach", "etches all within reach", "etches all within reach", "etches all within reach"]}, "rev-vdW-DF2, if every adsorbate crowds every other": {"50 to 75 °C": "no growth of NbSi2", "100 to 125 °C": "no growth of NbSi2, with solid NbI4 favoured", "150 to 175 °C": "no growth of NbSi2, with solid Nb3I8 favoured", "200 to 225 °C": "no growth of NbSi2", "250 to 650 °C": "etching; a dose converts or removes nearly all of the main solid within reach, so the amounts may depend on that assumed depth"}, "rev-vdW-DF2, if a metal atom can join or leave the film with one halogen, as at a kink": {"50 to 75 °C": "self-limited growth, off the film's composition", "100 to 125 °C": "self-limited growth; a dose converts or removes nearly all of the main solid within reach, so the amounts may depend on that assumed depth", "150 to 650 °C": "etching; a dose converts or removes nearly all of the main solid within reach, so the amounts may depend on that assumed depth"}}, "one_simulated_cycle": {"about": "The mean of the last 26 of the 100 cycles, which swing, of rev-vdW-DF2's simulation at 125 °C, on each nm². Only the largest amounts are given.", "doses": [{"dose": "NbI5", "gases_given_off_less_taken_up": {"NbI5(g)": -18, "NbI4(g)": 16, "SiI4(g)": 4.4, "SiI2(g)": 1.2, "SiH2I2(g)": 1.1, "SiH3I(g)": 0.039, "SiHI3(g)": 0.0092}, "left_after_its_purge": {"SiI*": 6.0, "NbI3*": 2.1, "I*": 0.33, "H*": 0.14, "NbI4*": 0.13}, "change_in_solids": {"NbSi2(s)": -3.1, "Nb5Si3(s)": 0.6, "Nb3Si2(s)": 0.067}}, {"dose": "Si2H6", "gases_given_off_less_taken_up": {"SiH4(g)": 29, "Si2H6(g)": -20, "H2(g)": 0.76, "SiH2I2(g)": 0.7, "SiI4(g)": 0.41, "NbI5(g)": 0.32, "NbI4(g)": 0.057}, "left_after_its_purge": {"Si*": 5.2, "I*": 5.0, "SiI*": 3.1, "H*": 2.4, "SiH*": 0.15, "NbI2*": 0.069}, "change_in_solids": {"NbSi2(s)": 5.0, "Nb5Si3(s)": -0.6, "Nb3Si2(s)": -0.067}}]}, "simulated_window_up_to_400_°C": {"rev-vdW-DF2": "100 to 125 °C", "r²SCAN+rVV10": "none", "optB88-vdW": "100 to 175 °C", "RPBE": "none", "agreement": "The functionals disagree on whether there is one.", "rev-vdW-DF2, if every adsorbate crowds every other": "none", "rev-vdW-DF2, if a metal atom can join or leave the film with one halogen, as at a kink": "100 to 125 °C", "caveat": "Within rev-vdW-DF2's window, a long dose of the precursor by itself favours solid NbI4. It might go on decomposing on that solid, which the model can't show, so a real window may end far lower.", "self-limited growth, without the window's other conditions": {"rev-vdW-DF2": "50 to 125 °C", "r²SCAN+rVV10": "75 to 100 °C", "optB88-vdW": "100 to 175 °C", "RPBE": "none"}}}